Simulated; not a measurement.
{"material": "amorphous SiO₂/largely crystalline HfO₂ with an oxide layer of 75% Be and 25% Mg", "family": "dipole layers between amorphous silica and largely crystalline hafnia", "design": {"dopant": "Be", "codopant": "Mg", "share": 25}, "added_cations_1e14_per_cm2": {"Be": 5.44, "Mg": 1.81}, "method": "Learned potentials made this structure. NEP89 quenched the two films, and PET-MAD relaxed them, and then, with every mass set to 25 u, melted the middle of the stack at 5000 K, held it at 3200 K for 4.5 ps, cooled it to 1400 K in 9 ps and then to 100 K, and relaxed it. r²SCAN at 500 eV (PAW, Γ point, dipole correction) then relaxed it for up to 12 steps, towards 0.12 eV/Å. Atoms tagged 0 stayed where the potentials put them, and those tagged 2 moved as one body. The undoped stacks' and crystalline oxides' values were calculated beforehand in the DFT code, with the same PAW files. A threshold shift is the vacuum step of a blank, which is the same stack with a layer of HfO₂, less this stack's.", "check_against_measurements": "This method missed its check: for six elements, differences between mean shifts were 0.32 V off, where 0.25 was allowed and predicting no change gives 0.44. That supports a large change's direction, and not its size. The other quantities are unchecked. No measured shift was compared for Be.", "limits": "There is no silicon channel, gate metal or fixed charge, and the layer was put at the interface by hand. The potentials have no explicit long-range electrostatics. PET-MAD's energies favour large dipoles more than r²SCAN's do, so it probably exaggerates differences between layers. The slab's free faces can set its gap. The melt's height is fixed by an assumed volume for each oxide, which the added thickness mostly repeats.", "note": "This is one small glass. Its step scatters from glass to glass by 0.6 to 1.2 V, depending on the layer, so only the mean of many is a prediction. A state's shares are as the DFT code divides it among the atoms, and another division would give other shares.", "zero_of_the_shifts": "The blank only adds HfO₂ to HfO₂, which should shift nothing, yet its vacuum step lies 0.26 ± 0.05 V from that of the stack with no layer, for an unknown cause. So the zero of these shifts is unsure by about that much, and those from the blank were mostly more negative than the measured ones.", "threshold_shift_of_all_cells_V": {"mean": 0.016, "standard_error": 0.08, "cells": 127, "mean_from_the_stack_with_no_layer": 0.277}, "r2SCAN": {"vacuum_step_hafnia_less_silica_eV": -1.278, "slab_gap_eV": 4.286, "highest_filled_state_shares": {"O": 0.94, "Si": 0.0, "Hf": 0.05, "Be": 0.0, "Mg": 0.0}, "lowest_empty_state_shares": {"O": 0.4, "Si": 0.0, "Hf": 0.6, "Be": 0.0, "Mg": 0.0}, "threshold_shift_V": -0.011, "largest_force_left_eV_per_angstrom": 1.449, "dopants": {"Be": {"effective_coordination_number": 2.93, "oxygen_bond_angstrom": 1.56, "share_of_its_oxygens_on_Si": 0.5, "share_of_its_oxygens_on_Hf": 0.43}, "Mg": {"effective_coordination_number": 4.28, "oxygen_bond_angstrom": 2.021, "share_of_its_oxygens_on_Si": 0.67, "share_of_its_oxygens_on_Hf": 0.56}}, "Si_O_Si_bridges": 41, "oxygens_on_one_Si": 14, "O_O_bonds": 0}, "structure_from_the_learned_potentials": {"cell_angstrom": [10.5, 10.5, 28.0], "elements": "O O O Si O Si Si Si Si O O O Si O O Si O O Si O Si O O Si O Si O Si O Si O O O O O Si O O Si O Si O O O O O O Si O O O O O O O Si O Si Si Si Si O Si O O O O O Si O O O O Hf O Hf Hf O O O O O O O O O Hf Hf O O O Hf O Hf O O O O Hf O Hf O O O Hf O Hf Hf O O O O Hf Hf Hf O Hf Hf O Hf O O O Hf Hf Hf O O O Hf O Hf O O O O O O O O Hf O O O O Be O O Be Mg Be Mg O Be O O O Be Be O", "tags": "1010011110010111110000110000100011111101010100100001000111101011010101002212212212222111212111222221221121112122122111121111221212211121211112221111111111111111", "positions_angstrom": [[3.011, 5.826, 10.13], [8.64, 5.703, 7.753], [1.861, 9.83, 9.659], [5.654, 4.928, 6.943], [6.681, 10.021, 9.053], [6.512, 1.096, 9.16], [10.468, 10.036, 15.356], [1.754, 9.738, 11.306], [1.782, 4.974, 9.463], [6.353, 4.644, 8.39], [8.553, 8.902, 7.635], [1.686, 2.616, 12.527], [1.719, 0.686, 8.734], [9.93, 2.147, 11.081], [7.132, 3.468, 12.157], [9.447, 0.604, 11.28], [5.55, 1.022, 11.816], [0.309, 10.354, 11.764], [2.967, 1.622, 6.165], [2.766, 3.223, 5.854], [8.082, 9.222, 9.132], [2.188, 3.916, 8.223], [7.551, 7.895, 9.92], [0.956, 2.671, 11.07], [8.873, 7.211, 5.606], [7.969, 4.474, 8.6], [9.904, 9.843, 5.594], [2.728, 4.519, 6.808], [6.494, 5.843, 11.226], [0.227, 0.651, 6.135], [0.451, 7.987, 6.976], [4.494, 1.259, 5.672], [8.761, 5.529, 12.614], [9.07, 10.196, 9.957], [8.429, 4.554, 10.115], [4.333, 0.431, 12.716], [1.669, 1.807, 9.912], [6.383, 8.237, 12.269], [8.563, 2.838, 6.212], [3.944, 1.664, 13.736], [8.208, 5.837, 6.182], [7.178, 1.968, 10.221], [2.876, 1.287, 7.759], [3.428, 3.982, 14.217], [8.455, 3.114, 7.826], [5.592, 3.574, 6.078], [0.888, 9.466, 14.188], [9.53, 8.482, 6.422], [0.432, 0.506, 7.751], [6.58, 5.996, 6.135], [1.726, 0.815, 5.473], [1.831, 8.246, 12.0], [4.114, 5.325, 7.069], [0.811, 6.047, 8.762], [7.326, 1.817, 5.797], [6.288, 7.406, 10.867], [6.568, 1.971, 13.969], [2.584, 2.622, 13.875], [5.506, 8.262, 13.644], [1.43, 6.865, 7.51], [6.938, 1.848, 12.336], [1.761, 5.754, 6.359], [7.761, 4.854, 11.589], [1.007, 4.213, 10.637], [8.563, 4.352, 5.526], [4.757, 7.593, 10.288], [5.712, 1.647, 7.91], [3.032, 0.106, 11.827], [5.797, 2.002, 6.34], [8.202, 0.763, 12.302], [2.737, 7.598, 8.14], [9.898, 2.016, 5.831], [8.166, 3.014, 20.714], [9.639, 10.013, 22.098], [6.812, 1.353, 18.81], [9.641, 3.013, 22.098], [1.802, 8.262, 20.995], [6.694, 8.289, 18.802], [0.435, 4.761, 22.466], [2.915, 6.512, 20.711], [3.722, 9.959, 16.808], [5.636, 6.514, 20.517], [8.494, 1.264, 22.527], [3.243, 4.763, 22.525], [8.164, 6.516, 20.715], [1.282, 2.879, 17.351], [0.032, 6.647, 18.449], [5.28, 3.118, 14.935], [0.434, 8.263, 22.469], [1.048, 6.887, 16.68], [5.635, 10.013, 20.517], [5.411, 9.958, 18.316], [0.977, 4.666, 15.511], [2.733, 8.182, 17.066], [0.388, 3.012, 20.51], [5.683, 1.262, 22.474], [2.917, 3.013, 20.71], [8.494, 8.265, 22.527], [4.389, 3.012, 22.101], [9.074, 3.12, 16.826], [7.052, 1.264, 21.002], [3.242, 1.264, 22.524], [6.323, 8.156, 15.001], [1.649, 0.87, 18.874], [7.054, 4.764, 21.001], [4.235, 8.026, 18.338], [5.549, 6.365, 18.463], [0.07, 10.001, 18.512], [0.386, 10.012, 20.512], [1.811, 1.892, 15.082], [0.386, 6.513, 20.512], [8.495, 4.766, 22.526], [7.719, 8.187, 16.505], [7.05, 8.264, 21.004], [1.804, 4.761, 20.995], [3.827, 2.958, 16.622], [5.352, 3.057, 18.378], [2.652, 1.232, 17.157], [6.626, 4.647, 18.965], [4.386, 10.012, 22.102], [1.548, 8.304, 18.813], [4.27, 1.267, 18.49], [8.396, 6.411, 15.147], [2.474, 4.635, 16.937], [1.803, 1.263, 20.994], [9.64, 6.513, 22.098], [1.482, 4.966, 18.73], [5.684, 4.762, 22.471], [6.754, 6.409, 16.927], [4.387, 6.512, 22.101], [5.638, 3.012, 20.516], [7.989, 1.432, 16.993], [1.067, 10.026, 16.691], [9.392, 8.314, 18.21], [3.242, 8.263, 22.523], [6.88, 10.097, 16.878], [0.434, 1.264, 22.466], [9.375, 5.101, 18.581], [9.276, 9.007, 15.67], [6.374, 2.697, 16.628], [10.192, 3.325, 18.49], [2.914, 10.013, 20.711], [8.163, 10.014, 20.714], [5.682, 8.263, 22.476], [5.751, 5.071, 14.934], [7.047, 5.799, 15.524], [0.264, 6.848, 13.961], [4.186, 4.839, 18.253], [0.676, 6.156, 15.282], [3.364, 6.928, 11.798], [3.606, 7.069, 9.269], [0.114, 2.816, 15.583], [9.686, 0.978, 15.5], [9.236, 6.306, 13.837], [3.52, 6.425, 16.094], [4.385, 7.024, 13.549], [4.686, 9.661, 13.617], [4.437, 6.049, 14.827], [0.897, 8.15, 13.406], [9.451, 1.165, 18.44]]}, "structure_after_r2SCAN": {"cell_angstrom": [10.5, 10.5, 28.0], "elements": "O O O Si O Si Si Si Si O O O Si O O Si O O Si O Si O O Si O Si O Si O Si O O O O O Si O O Si O Si O O O O O O Si O O O O O O O Si O Si Si Si Si O Si O O O O O Si O O O O Hf O Hf Hf O O O O O O O O O Hf Hf O O O Hf O Hf O O O O Hf O Hf O O O Hf O Hf Hf O O O O Hf Hf Hf O Hf Hf O Hf O O O Hf Hf Hf O O O Hf O Hf O O O O O O O O Hf O O O O Be O O Be Mg Be Mg O Be O O O Be Be O", "tags": "1010011110010111110000110000100011111101010100100001000111101011010101002212212212222111212111222221221121112122122111121111221212211121211112221111111111111111", "positions_angstrom": [[3.059, 5.744, 10.048], [8.64, 5.703, 7.753], [1.828, 9.762, 9.517], [5.654, 4.928, 6.943], [6.681, 10.021, 9.053], [6.255, 1.04, 9.326], [10.419, 9.907, 15.007], [1.733, 9.612, 11.141], [1.772, 4.959, 9.432], [6.353, 4.644, 8.39], [8.553, 8.902, 7.635], [1.453, 2.649, 12.478], [1.719, 0.686, 8.734], [9.881, 2.097, 10.87], [7.044, 3.412, 12.086], [9.524, 0.535, 11.158], [5.452, 0.818, 11.113], [0.41, 10.386, 11.679], [2.967, 1.622, 6.165], [2.766, 3.223, 5.854], [8.082, 9.222, 9.132], [2.188, 3.916, 8.223], [7.564, 7.832, 9.828], [0.879, 2.669, 10.966], [8.873, 7.211, 5.606], [7.969, 4.474, 8.6], [9.904, 9.843, 5.594], [2.728, 4.519, 6.808], [6.373, 5.785, 11.102], [0.227, 0.651, 6.135], [0.451, 7.987, 6.976], [4.494, 1.259, 5.672], [8.57, 5.479, 12.574], [9.18, 10.08, 9.897], [8.414, 4.524, 10.115], [4.398, 0.356, 12.327], [1.73, 1.777, 9.936], [6.406, 8.209, 12.098], [8.563, 2.838, 6.212], [3.956, 1.774, 13.029], [8.208, 5.837, 6.182], [7.235, 1.927, 10.156], [2.876, 1.287, 7.759], [3.381, 3.846, 14.111], [8.455, 3.114, 7.826], [5.592, 3.574, 6.078], [0.522, 9.058, 13.86], [9.53, 8.482, 6.422], [0.432, 0.506, 7.751], [6.58, 5.996, 6.135], [1.726, 0.815, 5.473], [1.754, 8.085, 11.74], [4.114, 5.325, 7.069], [0.811, 6.047, 8.762], [7.326, 1.817, 5.797], [6.279, 7.358, 10.719], [6.334, 1.574, 13.346], [2.604, 2.497, 13.586], [5.486, 8.215, 13.433], [1.43, 6.865, 7.51], [7.011, 1.775, 11.846], [1.761, 5.754, 6.359], [7.627, 4.823, 11.513], [0.947, 4.21, 10.568], [8.563, 4.352, 5.526], [4.759, 7.576, 10.147], [5.712, 1.647, 7.91], [3.071, -0.14, 11.626], [5.797, 2.002, 6.34], [8.227, 0.668, 12.102], [2.737, 7.598, 8.14], [9.898, 2.016, 5.831], [8.104, 2.695, 20.21], [9.578, 9.694, 21.595], [6.817, 1.085, 18.306], [9.579, 2.694, 21.595], [1.74, 7.944, 20.492], [6.683, 8.03, 18.31], [0.373, 4.442, 21.962], [2.853, 6.194, 20.207], [3.75, 9.636, 16.362], [5.574, 6.196, 20.013], [8.432, 0.945, 22.023], [3.181, 4.444, 22.021], [8.102, 6.197, 20.211], [1.392, 2.584, 16.866], [0.037, 6.256, 17.945], [5.393, 2.969, 14.448], [0.373, 7.944, 21.965], [1.132, 6.653, 16.183], [5.573, 9.694, 20.014], [5.338, 9.685, 17.872], [0.975, 4.386, 15.132], [2.763, 7.899, 16.694], [0.327, 2.693, 20.007], [5.622, 0.943, 21.97], [2.856, 2.694, 20.206], [8.433, 7.946, 22.024], [4.327, 2.693, 21.597], [9.135, 2.786, 16.331], [6.991, 0.945, 20.499], [3.18, 0.945, 22.02], [6.243, 7.898, 14.777], [1.608, 0.569, 18.386], [6.992, 4.445, 20.497], [4.195, 7.777, 18.036], [5.379, 6.008, 17.964], [0.02, 9.66, 17.978], [0.324, 9.693, 20.008], [1.986, 1.529, 14.699], [0.325, 6.194, 20.008], [8.434, 4.446, 22.022], [7.695, 7.965, 16.409], [6.989, 7.945, 20.5], [1.742, 4.442, 20.492], [3.99, 2.607, 16.15], [5.443, 2.701, 17.856], [2.675, 0.916, 16.726], [6.562, 4.345, 18.449], [4.324, 9.693, 21.598], [1.496, 8.02, 18.325], [4.255, 0.971, 18.071], [8.528, 6.429, 15.009], [2.594, 4.244, 16.427], [1.741, 0.944, 20.491], [9.578, 6.194, 21.594], [1.465, 4.648, 18.233], [5.622, 4.443, 21.967], [6.735, 6.148, 16.578], [4.325, 6.192, 21.597], [5.577, 2.693, 20.013], [8.077, 1.058, 16.488], [1.124, 9.836, 16.198], [9.354, 7.89, 17.87], [3.18, 7.944, 22.019], [6.775, 9.842, 16.454], [0.373, 0.945, 21.962], [9.365, 4.739, 18.102], [9.196, 9.312, 15.872], [6.493, 2.394, 16.049], [10.243, 2.995, 17.982], [2.852, 9.694, 20.208], [8.101, 9.695, 20.211], [5.621, 7.944, 21.972], [5.876, 4.93, 14.512], [7.144, 5.694, 15.167], [0.328, 6.491, 13.552], [4.117, 4.431, 17.848], [0.755, 5.858, 14.878], [3.365, 6.865, 11.626], [3.649, 6.991, 9.162], [0.166, 2.565, 15.061], [9.731, 0.849, 14.822], [9.279, 6.205, 13.669], [3.746, 6.192, 15.868], [4.343, 6.998, 13.328], [4.762, 9.677, 13.358], [4.67, 6.016, 14.584], [0.803, 7.844, 13.035], [9.457, 0.89, 17.989]]}, "run_times": ["melt and quench of 2 cells with the learned potential PET-MAD, 64 runs (160 atoms): 1,995 to 9,053 s each on 4 vCPUs (AMD EPYC, Intel Xeon).", "r²SCAN relaxation, 128 runs (160 atoms): 138 to 1,126 s each on 16 vCPUs (AMD EPYC, Intel Xeon).", "HSE06 single point, 4 runs (160 atoms): 583 to 738 s each on 16 vCPUs (Intel Xeon)."]}